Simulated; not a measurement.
{"formula": "Na2UO3", "space_group": "C2/m", "property": "orbital make-up of the electronic states", "method": {"name": "r²SCAN+U (U = 1 eV on uranium), with Löwdin's projections of the states", "program": "dft", "known_error": "We haven't tested it with a U on an f shell, and without a U another choice of orbitals often changes a share by 10 to 60% of itself, and typically moves a centre by 0.1 eV, or by 0.3 for an early metal's d and 0.7 for a metal's p."}, "notes": ["The DFT code projects the states on free atoms' orbitals, made orthogonal by Löwdin's method, and our own script averages over energy, so counts and shares are approximate.", "A shell's centre is the mean energy of the middle 80% of its filled states, over all its element's atoms, and its marks are the means around their 10% and 90% points. Its count includes its share of the bonds, so a formally empty shell has one too.", "What a shell has below the lowest energy that is counted, as in the 2s bands of N, O and F, is left out, so its count can be short.", "Energies are from the valence-band top, and states are counted down to −12 eV. A shell may have gaps between its marks, so its centre is a mean and needn't be a level. Weight in a distant band can pull a mark far out, and the centre too.", "The U lowers the filled states of the shell that it acts on and raises the empty ones, so these figures depend on its size.", "In reality the 5f states of U are much changed by spin–orbit coupling and by correlation, which are left out, so their figures are only a rough guide.", "The shares of the highest filled and the lowest empty state are means over any states that are degenerate with them. Those within 0.3 eV can differ, since a flatter band nearby can outweigh that state.", "The rest of the states lies in shells that aren't named, such as most elements' outer s, or in no orbital, as between the atoms. Most metals' empty p shells aren't projected on, so their neighbours' counts and shares take in part of that weight.", "The d shell of U is wide enough to take in part of the neighbours' states, so its weight in the filled states can be too high.", "The remaining notes are on the crystal's structure and ground state.", "The ground state's moments on uranium are the spins alone, without the orbital moments that spin–orbit coupling brings. The real moments on uranium, and their order, may be quite different, or they may vanish.", "In our tests on UO₂, CeO₂ and CeF₃, the gap in r²SCAN+U was about 1 to 3 eV too narrow (against the measured gaps in Chen and Kaltsoyannis, J. Phys. Chem. C 126, 11426, 2022; Lukens et al., Chemical Science, 2023; and Itoh et al., Journal of Luminescence, 2009).", "r²SCAN+U can choose the wrong magnetic order, or give one to a crystal that really has none."], "caution": "The crystal's structure or ground state is in some doubt; see the notes after the results.", "structure": {"cell": {"a": 6.077, "b": 10.345, "c": 5.861, "beta": 110.4}, "sites": [["Na", "2a", 0, 0, 0], ["Na", "2d", 0, 0.5, 0.5], ["Na", "4g", 0, 0.3438, 0], ["U", "4h", 0, 0.1672, 0.5], ["O", "4i", 0.2174, 0, 0.725], ["O", "8j", 0.2438, 0.1812, 0.2831]], "relaxed_in": "r²SCAN+U (U = 1 eV on uranium)", "starting_structure": "a calculated one from the Alexandria database"}, "values": {"filled_shells": {"U 6d": {"electrons_per_atom": 1.5, "centre_eV": -4.89, "lower_mark_eV": -5.6, "upper_mark_eV": -3.7}, "U 5f": {"electrons_per_atom": 2.8, "centre_eV": -1.26, "lower_mark_eV": -4.2, "upper_mark_eV": -0.1}, "O 2p": {"electrons_per_atom": 4.9, "centre_eV": -4.09, "lower_mark_eV": -5.3, "upper_mark_eV": -3.1}}, "shares_within_0.3_eV_of_the_valence_band_top_percent": {"U 5f": 91, "O 2p": 7, "U 6d": 1, "the rest": 1}, "shares_within_0.3_eV_of_the_conduction_band_bottom_percent": {"U 5f": 84, "U 6d": 9, "O 2p": 3, "the rest": 3}, "shares_of_the_highest_filled_state_percent": {"U 5f": 87, "O 2p": 12, "U 6d": 1, "the rest": 1}, "shares_of_the_lowest_empty_state_percent": {"U 5f": 90, "U 6d": 4, "O 2p": 3, "the rest": 3}, "other_spins_edge_below_the_valence_band_top_eV": 2.79, "other_spins_edge_above_the_conduction_band_bottom_eV": 0.66, "top_and_bottom_have_opposite_spins": false}, "ground_state": {"method": "r²SCAN+U", "program": "dft", "energy_above_hull_meV_per_atom": 14, "magnetic_order": "ferromagnetic", "kind_of_order_is_decided_in_this_method": false}, "notes_on_the_results": {"notes": ["The remaining notes are on the crystal's structure and ground state.", "The magnetic order is undecided, since the lowest states are too close to rank with confidence.", "The electrons with a U may settle in several states, and this is the lowest that a search found in this cell."]}, "run_times": {"this_property": ["r²SCAN+U single point with density of states (12 atoms, 5×5×5 k-mesh, 1,210-point k-mesh for the density of states, spin-polarised): 73 s on 16 vCPUs (AMD EPYC)."]}}